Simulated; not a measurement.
{"formula": "Ca4ZnGa2", "space_group": "R-3m", "property": "optical response and colour of a metal", "method": {"name": "r²SCAN", "program": "dft", "known_error": "In our tests on 21 metals, its reflectance near 633 nm missed the measured one by 4 percentage points in the median, but by 19 to 28 in copper, TiN and AuAl₂, and in an earlier test by 38 in VN."}, "notes": ["The spectrum is that of independent particles, without local fields or spin–orbit coupling. The free electrons' damping isn't calculated, but taken as 0.1 eV. The transitions between bands are smeared by 0.1 eV, and their lifetimes, which would smooth peaks and dips, are left out.", "A reflectance is a flat surface's at normal incidence, and the colour is that of its mirror reflection in daylight. They and ε are means over polarisations. The film is free-standing and has that mean ε, and the sunlight is AM1.5G. The sphere is far smaller than the wavelength, and a value for a range is a mean over photon energy. The dip is the lowest clear local minimum from 390 to 750 nm, and its place is only rough.", "These are the figures of the magnetic order that is given, and can change much with that order. The plasma energy and colour can be far off if the moments are false.", "The lowest plasmon is taken as the first energy at which ε₁ rises through zero with an ε₂ under 2, or under 5 if that zero is sharp. The strongest peak of energy loss can lie far higher. Over 8 eV ε₁ often grazes zero, so the plasmon can be many eV wide, and another zero could have counted. Its energy hasn't been tested against measurement."], "caution": "The crystal's structure or ground state is in some doubt; see the notes after the results.", "structure": {"cell": {"a": 5.15, "c": 25.392}, "sites": [["Ca", "6c", 0, 0, 0.1249], ["Ca", "6c", 0, 0, 0.3751], ["Zn", "3a", 0, 0, 0], ["Ga", "6c", 0, 0, 0.2518]], "relaxed_in": "r²SCAN", "starting_structure": "a calculated one from the Alexandria database"}, "values": {"unscreened_plasma_energy_of_free_electrons_eV": 2.62, "least_unscreened_plasma_energy_over_polarisations_eV": 2.53, "polarisation_of_plasmon_and_onset": "none, as they are those of the mean ε", "lowest_plasmon_eV": 10.93, "interband_onset_eV": null, "reflectance_percent": {"450 nm": 53, "550 nm": 50, "633 nm": 47, "650 nm": 50}, "permittivity_at_633_nm": {"ε1": -1.7, "ε2": 10}, "dip_in_reflectance": {"wavelength_nm": 610, "reflectance_percent": 44}, "interband_ε2": {"0.5 eV": 58, "0.75 eV": 40, "1 eV": 29, "1.25 eV": 21, "1.5 eV": 19, "2 eV": 10, "3 eV": 7.4, "5 eV": 4.1}, "plasmonic_quality_−ε1/ε2_at_633_nm": 0.17, "colour_CIELAB": {"L*": 76, "a*": -3, "b*": -3, "C*": 4}, "sunlight_absorbed_by_an_opaque_piece_percent": 43, "daylight_through_a_10_nm_film_percent": 34, "width_of_hyperbolic_range_eV": 0.0, "absorption_of_a_small_sphere_in_water_um2_per_um3": {"400 to 700 nm": 26, "700 to 1350 nm": 7.3}, "mean_interband_ε2_from_800_to_2500_nm": 32}, "ground_state": {"method": "r²SCAN", "program": "dft", "energy_above_hull_meV_per_atom": 70, "magnetic_order": "ferromagnetic", "kind_of_order_is_decided_in_this_method": false}, "notes_on_the_results": {"notes": ["The free electrons' plasma energy is 2.62 eV (2.7 across c and 2.5 along c). The mean ε₁ first rises through zero at 2.04 eV, but with an ε₂ of 11 that is too damped to count as a plasmon. The lowest zero that is sharp, or has little loss, is the plasmon at 10.93 eV.", "Up to 8 eV, the mean ε₂ of the transitions between bands has local peaks of 14 at 2.2 eV, 3.8 at 5.9 eV and 2.0 at 7.8 eV. It is already over 1 at 0.3 eV, the lowest energy that is looked at, so no onset is given. A clear window, in which it stays under 1 just above the plasmon, is looked for only where the plasmon lies under 5 eV.", "At 633 nm, by axis, ε is −3.0 + 9.5i across c and 0.91 + 11i along c. Depending on the polarisation, it reflects 49% across c and 42% along c, a contrast of 7 points.", "Between 0.5 and 5 eV, a small sphere of it in water absorbs with its most prominent peak at 1.96 eV, where its cross-section for each volume is 20 μm² per μm³ and ε is −2.9 + 9.5i for the polarisation that absorbs most. By 5 eV that cross-section has risen further, to 121. The sphere's plasmon needs ε₁ near −3.5 and a small ε₂.", "From 1.93 eV to 2.22 eV, ε₁ is negative for one polarisation and positive for another. But to count as hyperbolic it has to be larger in size than ε₂ in both, and no such range is 0.05 eV wide. Within that stretch it comes nearest at 2.01 eV, where ε is −1.7 + 9.9i across c and 1.8 + 12i along c.", "The remaining notes are on the crystal's structure and ground state.", "The magnetic order is undecided, since a rougher run with opposed spins, which are slight within the atomic spheres, ended near or below parallel spins and wasn't followed up. DFT often gives a metal weak moments that the real one lacks, so this one's may not be real."]}, "run_times": {"this_property": ["r²SCAN single point with independent-particle optics (7 atoms, 500 k-points, 114 bands, k·p interpolation between the k-points, spin-polarised): 3.0 min on 4 vCPUs (Intel Xeon)."]}}